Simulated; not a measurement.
{"formula": "Zr2FeRu", "space_group": "Fm-3m", "property": "magnetic moments under pressure", "method": {"name": "r²SCAN, from cells of slightly less and more volume with the shape and atoms relaxed, at 0 K", "program": "dft", "known_error": "In our tests of r²SCAN on three strongly magnetic metals, the net moment's fall with pressure was within 12% of the measured one in two of them, but three times too small in YFe₂, and in 29 crystals whose d ln m/d ln V was 1 or more, another meta-GGA found no magnetic order in half, and typically differed by a factor of two in the rest."}, "notes": ["The remaining notes are on the crystal's structure and ground state.", "r²SCAN puts the magnetic metals Cr, Fe and Co too low in energy beside many of their compounds, so one that has been made can seem unstable, most of all where that element is among its competing phases.", "r²SCAN can give a metal moments that are too large, or that the real one lacks, and can choose the wrong order."], "caution": "The crystal's structure or ground state is in some doubt; see the notes after the results.", "values": {"log_moment_slope_with_log_volume": 2.41, "hydrostatic_bulk_modulus_GPa": 162}, "structure": {"cell": {"a": 6.457}, "sites": [["Zr", "8c", 0.25, 0.25, 0.25], ["Fe", "4a", 0, 0, 0], ["Ru", "4b", 0.5, 0.5, 0.5]], "relaxed_in": "r²SCAN", "starting_structure": "a calculated one from the Alexandria database"}, "ground_state": {"method": "r²SCAN", "program": "dft", "energy_above_hull_meV_per_atom": 74, "magnetic_order": "antiferromagnetic"}, "notes_on_the_results": {"notes": ["With 2% less and more volume (steps of 0.02 in ln V), and the shape and atoms relaxed, in the same magnetic order, the pressure changes by +3.39 and −3.11 GPa, which is a bulk modulus of 162 GPa.", "The integral of the spin density's size, which is 0.55 μB per atom, changes by −4.74% when squeezed and by +4.90% when stretched, so d ln m/d ln V is 2.41.", "The remaining notes are on the crystal's structure and ground state.", "In its magnetic order, a distortion strains the crystal by up to 0.4%, which is averaged out in the structure that is given."]}, "run_times": {"this_property": ["r²SCAN relaxation in a fixed cell, 5 runs (8 atoms, 640 k-points, spin-polarised, 1 step): 6 to 19 s each on 16 vCPUs, summing to 55 s."]}}